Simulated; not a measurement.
{"formula": "BiGeF5", "space_group": "P1", "property": "spontaneous polarisation and its reversal", "method": {"name": "r²SCAN, by the Berry phase along a path from a relaxed non-polar structure, at 0 K", "program": "The DFT code, with our own scripts for that structure, the path, the branch and the barrier", "known_error": "No measurement tests this route's polarisation, but those of 22 ferroelectric phases were typically 28% from the measured ones in our tests."}, "notes": ["The polarisation by this route is the change from the reference, a non-polar structure halfway to the reversed crystal, on the one branch that the Berry phase follows over 10 points of a path from there to the crystal, which are interpolated and not relaxed. It is the charge that this route carries, and one that moves other atoms, or turns whole molecules, can give another size or the opposite sign.", "The components add as vectors along the cell's oblique axes, and so aren't projections.", "The reference was relaxed with its symmetry held, and is given with its own axes, origin and order of sites.", "The ideal field comes from the path's steepest slope of the energy against the polarisation, with the whole crystal turning over at once. Real crystals switch at far lower fields, by moving the walls between domains, if they don't break down first.", "Of six far references that were found, DFT was given only the two that a learned potential, PET-OMat, chose after relaxing each itself. No value here is the potential's.", "References were sought only in the crystal's primitive cell. An antipolar order that needs a larger cell wasn't tried, and could lie far lower, even below the crystal.", "The search can miss a real ferroelectric, as in our tests it did NaNO₂, which reverses by turning its groups.", "Where a cation has a lone pair, as Pb, Bi and Sn can, r²SCAN can greatly overstate the polar distortion, as it did in PbTiO₃ and Sn₂P₂S₆.", "The values leave out spin–orbit coupling.", "The remaining notes are on the crystal's structure and ground state.", "Without spin–orbit coupling, the gap in r²SCAN of a compound of Pb, Bi or Po can be far wider than the real one, as it is in PbTe and Bi₂Te₃.", "With spin–orbit coupling a gap in r²SCAN is usually too narrow, so it needn't be nearer the real one than the gap without."], "caution": "Some of these results are doubtful; see the notes after them.", "values": {"spontaneous_polarisation_μC_per_cm2": null, "switching_barrier_upper_bound_meV_per_atom": 69.4, "polar_well_depth_upper_bound_meV_per_atom": 33.2, "ideal_switching_field_upper_bound_MV_per_cm": 73.0, "polarisation_by_this_route_μC_per_cm2": 31.0, "its_components_along_the_axes_μC_per_cm2": {"a": 9.6, "b": -7.1, "c": 30.6}, "quanta_between_branches_μC_per_cm2": {"a": 35.1, "b": 48.3, "c": 50.9}, "shifts_along_the_polarisation_Å": {"Bi1": 0.17, "Bi2": 0.34, "Ge1": 0.18, "Ge2": 0.39, "F1": 0.99, "F2": 0.19, "F3": -1.79, "F4": -1.55, "F5": 0.92, "F6": 0.0, "F7": 0.31, "F8": 0.26, "F9": 0.26, "F10": 0.39}, "reference_band_gap_eV": 4.19, "reference_energy_above_the_crystal_meV_per_atom": 33.2, "reference_structure": {"space_group": "P-1", "cell": {"a": 5.385, "b": 6.784, "c": 7.305, "alpha": 78.03, "beta": 69.81, "gamma": 89.69}, "sites": [["Bi", "1a", 0, 0, 0], ["Bi", "1e", 0.5, 0.5, 0], ["Ge", "2i", 0.2217, 0.7456, 0.5347], ["F", "2i", 0.1292, 0.3361, 0.3132], ["F", "2i", 0.146, 0.6981, 0.0842], ["F", "2i", 0.1954, 0.9645, 0.6686], ["F", "2i", 0.3506, 0.587, 0.7186], ["F", "2i", 0.3535, 0.1932, 0.9709]]}}, "structure": {"cell": {"a": 4.938, "b": 6.8, "c": 7.163, "alpha": 97.31, "beta": 107.9, "gamma": 93.8}, "sites": [["Bi", "1a", 0, 0, 0], ["Bi", "1a", 0.4874, 0.4942, 0.0231], ["Ge", "1a", 0.1819, 0.736, 0.4634], ["Ge", "1a", 0.7424, 0.2378, 0.561], ["F", "1a", 0.0941, 0.2777, 0.7887], ["F", "1a", 0.1046, 0.9684, 0.3376], ["F", "1a", 0.0682, 0.8384, 0.6738], ["F", "1a", 0.1177, 0.6597, 0.0518], ["F", "1a", 0.3078, 0.3032, 0.1862], ["F", "1a", 0.5937, 0.4268, 0.6988], ["F", "1a", 0.6308, 0.0429, 0.6954], ["F", "1a", 0.6102, 0.8367, 0.9966], ["F", "1a", 0.7506, 0.2293, 0.0717], ["F", "1a", 0.7841, 0.6256, 0.3326]], "relaxed_in": "r²SCAN", "starting_structure": "a calculated one from the Alexandria database"}, "ground_state": {"method": "r²SCAN", "program": "dft", "energy_above_hull_meV_per_atom": 47, "magnetic_order": "none"}, "notes_on_the_results": {"notes": ["The polarisation is given as this route's and not as the crystal's, since only long routes were found, and those can differ widely in the charge that they carry.", "The shifts of the crystal's sites run from the reference to the crystal, and are measured from the mean of the F atoms. The largest shift in any direction is 1.92 Å, of F.", "The path has a hump, 40% of the way from the crystal to the reference. It may be far smaller or absent on a better path, and another route could be easier. Without the hump, the barrier would be the reference's own height.", "The path has a gap at every point that was calculated.", "Another reference, in space group C2/c, lies 115 meV per atom above the crystal. Its unrelaxed path's barrier is 115 meV per atom. By that route the polarisation would be 35.3 μC/cm² along [−0.38 −0.24 1], since other atoms end in other places, and so more or less charge is carried across the crystal.", "The search found only far references, which take a large shear, or a shift of over 1.2 Å for some atom or 0.56 Å as a root mean square. A real crystal may well not switch by so long a route.", "The remaining notes are on the crystal's structure and ground state.", "The crystal's relaxation moved far from the starting structure."]}, "run_times": {"this_property": ["The learned potential PET-OMat, screening of polarisation-switching paths (14 atoms, 6 paths): 56 s on 4 vCPUs (AMD EPYC).", "r²SCAN relaxation, 6 runs (14 atoms): from 6 s (48 k-points, 2 steps) to 20 s (180 k-points, 2 steps) on 16 vCPUs (AMD EPYC), summing to 79 s.", "r²SCAN single point with band energies, 2 runs (14 atoms): 6 s (45 k-points, bands at 156 k-points) and 9 s (48 k-points, bands at 155 k-points) on 16 vCPUs (AMD EPYC).", "r²SCAN single point with band energies, 2 runs (14 atoms): 18 s (48 k-points, bands at 24 k-points) and 20 s (45 k-points, bands at 29 k-points) on 4 vCPUs (AMD EPYC).", "r²SCAN single point with Berry-phase polarisation, 19 runs (14 atoms, 80 k-points): 22 to 51 s each on 4 vCPUs, summing to 12 min.", "Together these used 78 vCPU-minutes."]}}